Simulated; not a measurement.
{"material": "amorphous B₅₂Si₃₅Ca₁₃ oxide", "nominal_atomic_percent": {"B": 19.92, "Ca": 4.98, "O": 61.69, "Si": 13.41}, "how_its_cells_were_made": "The learned potential PET-MAD-S 1.6 cooled 6 melts of about 100 atoms (starting temperature 3800 to 4500 K) at 100 to 120 K/ps, with its pressure corrected to DFT's, to 45% of their starting temperature, and then to 300 K in a few ps. VASP, in r²SCAN+rVV10 without spin, then relaxed each glass's atoms and volume at 0 K. Springs kept the hot anions from pairing. So fast a quench leaves more disorder than a real glass has, and the composition may really crystallise or unmix.", "cell": "Number 5 of 6. One cell's values scatter about the glass's.", "atoms_in_the_cell": {"B": 20, "Ca": 5, "O": 61, "Si": 13}, "structure": {"method": "A learned potential's quench, last relaxed in r²SCAN+rVV10 by our DFT code.", "cubic_cell_side_angstrom": 11.149, "positions_angstrom": {"B": [[3.45, 6.39, 1.86], [0.82, 9.62, 5.64], [2.13, 8.26, 7.28], [3.82, 1.95, 1.46], [0.97, 10.13, 1.03], [10.3, 0.2, 6.31], [9.92, 10.1, 0.06], [0.58, 4.26, 7.26], [10.06, 8.36, 4.43], [9.14, 2.99, 3.65], [1.99, 7.07, 0.81], [8.74, 6.76, 5.73], [6.59, 8.78, 6.81], [5.45, 7.87, 1.75], [10.15, 9.62, 2.36], [0.11, 2.6, 8.94], [0.52, 2.99, 3.66], [7.03, 6.22, 2.14], [4.98, 3.25, 4.79], [0.58, 0.69, 4.51]], "Ca": [[9.1, 9.38, 7.91], [4.21, 10.49, 11.01], [6.89, 9.4, 3.6], [2.83, 3.72, 10.71], [3.04, 9.69, 3.13]], "O": [[7.65, 0.82, 9.07], [10.4, 3.36, 3.97], [0.08, 8.5, 5.03], [2.62, 5.86, 0.66], [6.93, 5.67, 3.37], [2.01, 9.09, 6.23], [9.34, 9.82, 1.28], [1.59, 5.97, 9.19], [5.54, 2.03, 4.59], [1.93, 4.46, 7.06], [5.54, 6.96, 9.33], [8.92, 2.16, 2.59], [5.35, 8.18, 6.86], [9.51, 9.28, 3.52], [6.75, 0.65, 2.76], [0.35, 9.71, 2.24], [6.59, 2.95, 1.43], [7.36, 5.46, 1.04], [4.99, 9.09, 1.98], [4.14, 1.04, 2.47], [10.19, 1.74, 9.23], [2.26, 10.35, 1.05], [0.04, 3.07, 7.59], [10.58, 0.96, 5.23], [1.36, 4.01, 3.36], [2.81, 7.04, 7.14], [9.06, 10.2, 10.15], [4.76, 6.73, 1.44], [8.09, 3.5, 4.34], [1.01, 1.69, 3.67], [6.41, 4.69, 8.3], [5.75, 4.29, 5.24], [1.25, 10.67, 4.67], [1.1, 7.67, 11.1], [8.9, 5.32, 8.84], [5.01, 10.54, 4.27], [10.48, 7.31, 9.13], [6.9, 9.02, 8.22], [1.04, 2.98, 9.78], [8.3, 2.96, 7.77], [9.24, 7.25, 4.58], [7.45, 9.06, 5.84], [1.48, 8.52, 8.49], [10.95, 5.41, 7.16], [8.12, 1.0, 0.48], [2.51, 7.6, 1.96], [4.2, 9.23, 9.17], [10.98, 10.21, 6.62], [3.65, 3.44, 4.52], [3.36, 3.23, 1.85], [6.38, 10.31, 10.82], [3.86, 4.99, 8.66], [0.11, 10.28, 11.07], [9.19, 7.25, 6.97], [7.73, 3.62, 10.32], [5.36, 4.59, 10.71], [3.87, 1.7, 0.17], [7.88, 5.71, 5.8], [3.44, 5.58, 3.01], [6.83, 7.59, 2.02], [9.22, 0.49, 7.1]], "Si": [[7.17, 4.77, 4.68], [0.92, 7.41, 9.52], [7.83, 4.12, 8.77], [8.87, 1.54, 8.31], [2.97, 4.07, 3.21], [5.29, 0.78, 3.59], [5.32, 5.39, 9.25], [5.35, 8.4, 8.53], [7.65, 11.11, 10.46], [9.9, 6.24, 8.04], [6.74, 4.14, 0.34], [7.58, 1.68, 1.81], [2.58, 5.66, 7.93]]}}, "density": {"method": "The volume that VASP's r²SCAN+rVV10 gave after the learned potential's quench.", "known_error": "It was 4% from the measured density (root mean square) in 45 oxide glasses and dense films.", "g_per_cm3": 2.11}, "thermal_conductivity": {"method": "Calculated by the harmonic theory of Allen and Feldman, in r²SCAN+rVV10 without spin, by our plane-wave PAW DFT code. That relaxed the cell's atoms again at its volume, to 0.003 eV/Å, and found its force constants by perturbation theory, at 500 eV and Γ. They were interpolated to 4×4×4 wavevectors, with the long-ranged forces of the Born charges. A mode's diffusivity sums its couplings to the others by the heat flux, and we gave that sum's delta function a Gaussian's standard deviation of 1.7 meV, which is four spacings of the lower half of the modes. The modes have Bose–Einstein statistics, and the structure is frozen at every temperature. Anharmonicity, the long free paths of sound waves, any electrons' heat and a film's interfaces are left out.", "known_error": "It usually reads low, and it failed its check on films. For about 55 bulk oxide glasses at room temperature, it gave a median 0.8 of the measured value, and 0.65 to 1.1 for eight in ten. About a quarter of those were measured as diffusivities, which we multiplied by our own heat capacities. For 19 oxide and nitride films the median was 0.8 too, but that range was 0.5 to 1.6, and it predicted the changes between one laboratory's films no better than assuming none. In–Zn and In–Ga–Zn oxides read 0.45 to 0.75, and no oxide of Hf or Zr could be checked. Other temperatures are nearly unchecked, and the cold values can be much lower still, as Si₃N₄'s was at 100 K.", "at_300_k_w_per_m_k": 0.589, "along_x_y_and_z_at_300_k_w_per_m_k": [0.697, 0.562, 0.508], "by_temperature_w_per_m_k": {"100 K": 0.329, "150 K": 0.428, "200 K": 0.497, "250 K": 0.549, "300 K": 0.589, "400 K": 0.648, "500 K": 0.688, "600 K": 0.716}}, "dielectric_response": {"method": "Perturbation theory in r²SCAN+rVV10 by our DFT code, on a shifted 2×2×2 mesh, with the ions' part from the harmonic modes at Γ. One soft mode can dominate that part in a cell.", "known_error": "These weren't themselves checked against measurements. In 356 oxide cells both constants were a median 2% above those of a method in VASP, whose static constant erred by about 25% against measured oxides. That one was 1.6 to 1.8 times too high for five of nine films with much La or Zr, and only 0.4 to 0.6 of the four highest measured constants, those of Nb₂O₅, SrTa₂O₆, LaLuO₃ and a bismuth borate.", "electronic_dielectric_constant": 2.2, "static_dielectric_constant": 4.5, "mean_born_charges_e": {"B": 2.13, "Ca": 2.35, "O": -1.56, "Si": 3.12}}, "run_times": ["r²SCAN+rVV10 relaxation, perturbation theory with a field and Allen–Feldman sums in our DFT code (99 atoms): 389 s on 16 vCPUs (AMD EPYC)."]}